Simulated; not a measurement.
{"formula": "Bi12SnO20", "space_group": "I23", "property": "point defect", "of": {"defect": "F on O's site", "site": ["O", "8c", 0.3894, 0.3894, 0.3894]}, "method": {"name": "HSE06 supercell at one k-point, with the atoms held where r²SCAN left them after a search in PBEsol, and corrected for its size", "program": "VASP 6.6.1, with our DFT code for the band gap and the permittivities, and pydefect 0.10.1 for the correction", "known_error": "Twenty donors' levels were 0.13 eV from measured ones on average, but the eight deeper than 0.1 eV were 0.3 off and the worst 1.2."}, "notes": ["Only the nearest neighbours are listed, so longer bonds may be left out.", "In such a compound of Bi, HSE06's gap may be too wide as well as too narrow, and the levels' depths err with it.", "The remaining notes are on the crystal's structure and ground state.", "With spin–orbit coupling a gap in r²SCAN is usually too narrow, so it needn't be nearer the real one than the gap without."], "caution": "The crystal's structure or ground state is in some doubt; see the notes after the results.", "structure": {"cell": {"a": 10.26}, "sites": [["Bi", "24f", 0.0153, 0.1767, 0.3198], ["Sn", "2a", 0, 0, 0], ["O", "8c", 0.1888, 0.1888, 0.1888], ["O", "8c", 0.3894, 0.3894, 0.3894], ["O", "24f", 0.0119, 0.3661, 0.7455]], "relaxed_in": "r²SCAN", "starting_structure": "a calculated one from the Materials Cloud three-dimensional crystals database, as copied in the data set Massive Atomic Diversity"}, "values": {"host_band_gap_eV": 3.52, "stable_charges": [1, -1], "transition_levels": [{"charges": "+1/-1", "above_valence_band_eV": 2.71, "below_conduction_band_eV": 0.8}]}, "ground_state": {"method": "r²SCAN", "program": "our DFT code", "energy_above_hull_meV_per_atom": 16, "magnetic_order": "none"}, "notes_on_the_results": {"notes": ["Charges from +1 to −1 were calculated, in a supercell of 66 atoms whose images lie 10.3 Å apart. There, at one mean-value k-point, away from Γ, VASP relaxed eleven defect structures with PBEsol, and then, with r²SCAN, the best at each charge that the defect held. A relaxation stops, often at its first step in the second functional, once it is predicted to gain under 4 meV more in the first or 8 meV in the second, and that gain is counted. One that runs out of steps may have up to 50 meV left. The size correction (after Kumagai and Oba) uses a static permittivity of 39. Of three sites it is on the one that is lowest at a charge of +1, by 0.04 and 0.17 eV in PBEsol. Its other charges were started only there, and on another site its levels may differ.", "VASP then ran HSE06 on three of the defect's structures and on the perfect cell, with the atoms held. Those are the states that were stable in r²SCAN or might become so, and the hybrid hasn't tested any other charge. The valence-band top is the perfect cell's highest level, moved by r²SCAN's step from its k-point to the true top, and the gap of 3.5 eV is HSE06's by our DFT code. These values leave out spin–orbit coupling, which narrows the ground state's gap by 0.28 eV.", "As the Fermi level rises through the gap, the defect's charge goes from +1 to −1. (+1/−1) lies 2.71 eV above the valence-band top and 0.80 eV below the conduction-band bottom. It takes more than one electron at once (negative U), and there the charge 0 lies 0.80 eV higher by a hydrogen-like estimate.", "Counting from the valence-band top, the study from r²SCAN's energies, in the same gap, has (+1/−1) at 2.52 eV.", "At a charge of +1, it has 1 Sn at 2.10 Å, where O had 1 Sn at 1.97 Å, and lies 0.4 Å off the site, and one O atom has moved 0.7 Å towards the defect's site. At a charge of −1, it has 3 Bi at 2.52 Å and 4 O at 2.71 to 2.75 Å, where O had 1 Sn at 1.97 Å and 3 Bi at 2.60 Å (of which 1 Sn is now 3.44 Å away), and lies 1.7 Å off the site, and one O atom has moved 0.8 Å away from the defect's site.", "The remaining notes are on the crystal's structure and ground state.", "The ground state's band edges weren't searched for again with spin–orbit coupling, so its gap with that may be too wide.", "Without spin–orbit coupling, a wide gap in r²SCAN of an oxide of Bi is typically within about 10% of the measured edge of absorption."]}, "run_times": {"this_property": ["Our DFT code, r²SCAN single point (33 atoms, 5×5×5 k-mesh): 16 s on 16 vCPUs (AMD EPYC).", "Our DFT code, HSE06 single point with band energies (33 atoms, 3×3×3 k-mesh, bands at 1 k-point): 96 s on 16 vCPUs (AMD EPYC).", "Our DFT code, r²SCAN single point with band energies (33 atoms, 32 k-points, bands at 4 k-points): 24 s on 4 vCPUs (AMD EPYC).", "Our DFT code, r²SCAN DFPT Γ-point phonons, permittivity and Born charges with their ground state (33 atoms, 3×3×3 k-mesh, further k-points of its own for the field's response): 2.4 min on 16 vCPUs (AMD EPYC).", "pydefect, finite-size charge corrections, 13 runs: 2 to 3 s each on 4 vCPUs, summing to 34 s.", "Its runs, timed or not, include those on the perfect crystal, and the semilocal search for the defect's structures."]}}